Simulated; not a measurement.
{"formula": "Ta2IrSe6", "space_group": "C2/m", "property": "orbital make-up of the electronic states", "method": {"name": "r²SCAN+rVV10, with Löwdin's projections of the states", "program": "our DFT code", "known_error": "In our tests on 61 crystals, our DFT code and VASP agreed within 0.05 eV on a centre and 1 point on a share nine times in ten, but another choice of orbitals often changes a share by 10 to 60% of itself, and typically moves a centre by 0.1 eV, or by 0.3 for an early metal's d and 0.7 for a metal's p."}, "notes": ["Our DFT code projects the states on free atoms' orbitals, made orthogonal by Löwdin's method, and our own script averages over energy, so counts and shares are approximate.", "A shell's centre is the mean energy of the middle 80% of its filled states, over all its element's atoms, and its marks are the means around their 10% and 90% points. Its count includes its share of the bonds, so a formally empty shell has one too.", "Energies are from the Fermi level, and states are counted down to −12 eV, or −17 for Ta 5d and Se 4p. A shell may have gaps between its marks, so its centre is a mean and needn't be a level. Weight in a distant band can pull a mark far out, and the centre too.", "Densities of states are of both spins, and are converged to about 5%, except beside narrow peaks and in dips. Those at the Fermi level are averaged over about 0.1 eV, so beside a steep edge they take in its tail.", "The rest of the states lies in shells that aren't named, such as most elements' outer s, or in no orbital, as between the atoms. Most metals' empty p shells aren't projected on, so their neighbours' counts and shares take in part of that weight.", "These states are calculated without spin–orbit coupling, which would split Ir 5d, Se 4p and Ta 5d."], "structure": {"cell": {"a": 15.902, "b": 3.538, "c": 7.618, "beta": 110.3}, "sites": [["Ir", "2a", 0, 0, 0], ["Ta", "4i", 0.3501, 0, 0.6974], ["Se", "4i", 0.1674, 0, 0.5639], ["Se", "4i", 0.1697, 0, 0.0761], ["Se", "4i", 0.4858, 0, 0.2267]], "relaxed_in": "r²SCAN+rVV10", "starting_structure": "a calculated one from the Alexandria database"}, "values": {"filled_shells": {"Ir 5d": {"electrons_per_atom": 7.7, "centre_eV": -4.29, "lower_mark_eV": -6.5, "upper_mark_eV": -2.2}, "Ta 5d": {"electrons_per_atom": 3.8, "centre_eV": null, "lower_mark_eV": null, "upper_mark_eV": -1.3}, "Se 4p": {"electrons_per_atom": 4.3, "centre_eV": -4.22, "lower_mark_eV": -6.6, "upper_mark_eV": -1.9}}, "states_at_the_fermi_level_per_eV_per_atom": 0.17, "mean_states_per_eV_per_atom_in_ranges_from_the_fermi_level": {"−1.5 to 0 eV": 0.18, "−0.3 to 0 eV": 0.16, "0 to 0.3 eV": 0.22, "0 to 1.5 eV": 0.81}, "shares_at_the_fermi_level_percent": {"Ta 5d": 57, "Se 4p": 31, "Ir 5d": 8, "the rest": 4}, "states_at_the_fermi_level_per_eV_per_atom_of_its_element": {"Ir 5d": 0.12, "Ta 5d": 0.44, "Se 4p": 0.079}}, "ground_state": {"method": "r²SCAN+rVV10", "program": "our DFT code", "energy_above_hull_meV_per_atom": 76, "magnetic_order": "none"}, "notes_on_the_results": {"notes": ["Part of Ta 5d lies far down, among the s bands, which pull its lower mark down to −10.1 eV, and can pull its centre too, which comes out at −4.21 eV, so neither is given as a value.", "Within 1.5 eV of the Fermi level the density of states, per eV and atom and averaged over about 0.1 eV, is highest (1.23) at +1.05 eV. Within 1.5 eV of the Fermi level it is lowest (0.095) at −0.75 eV."]}, "run_times": {"this_property": ["Our DFT code, r²SCAN+rVV10 single point with density of states (9 atoms, 500 k-points, 3,249-point k-mesh for the density of states): 73 s on 16 vCPUs (AMD EPYC)."]}}